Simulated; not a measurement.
{"formula": "Sr2ScPd3Sb4", "space_group": "P-4m2", "property": "Mössbauer parameters", "of": {"nucleus": "121Sb"}, "method": {"name": "r²SCAN", "program": "dft", "known_error": "In our tests its isomer shifts missed 16 measured ones by 0.5 mm/s on average, and its quadrupole couplings missed 83 measured ones of various elements, three of them Sb's, by 10% in the median."}, "notes": ["The parameters are for atoms at rest. Velocities are for the γ ray of 37.13 keV. The coupling is eQVzz, for the ground level's tabulated quadrupole moment Q of −543 mb (Stone, IAEA, INDC(NDS)-0833, 2021). A site's number counts its element's sites in the structure's order.", "The isomer shift is against InSb, from the density at the nucleus by a straight line that is fitted to the measured shifts of 16 sites. In our tests that line put InSb itself at +0.47 mm/s, and not at zero. How well it ranks similar crystals hasn't been tested.", "Spin–orbit coupling is left out, which can move the gradients at and beside Sb. In our tests it moved some heavy elements' by next to nothing, and Bi's in Bi₂Se₃ by over half."], "values": {"sites": {"Sb1": {"isomer_shift_mm_per_s": -0.64, "quadrupole_coupling_mm_per_s": 10.69, "Vzz_1e21_V_per_m2": -24.4, "asymmetry": 0, "Vzz_axis": "along c"}, "Sb2": {"isomer_shift_mm_per_s": -0.77, "quadrupole_coupling_mm_per_s": 11.33, "Vzz_1e21_V_per_m2": -25.8, "asymmetry": 0, "Vzz_axis": "along c"}, "Sb3": {"isomer_shift_mm_per_s": 1.71, "quadrupole_coupling_mm_per_s": 6.92, "Vzz_1e21_V_per_m2": -15.8, "asymmetry": 0.67, "Vzz_axis": "at right angles to c"}}, "mean_isomer_shift_mm_per_s": 0.5}, "structure": {"cell": {"a": 4.573, "c": 11.722}, "sites": [["Sr", "2g", 0, 0.5, 0.259], ["Sc", "1a", 0, 0, 0], ["Pd", "1b", 0.5, 0.5, 0], ["Pd", "2g", 0, 0.5, 0.6254], ["Sb", "1c", 0.5, 0.5, 0.5], ["Sb", "1d", 0, 0, 0.5], ["Sb", "2g", 0, 0.5, 0.8568]], "relaxed_in": "r²SCAN", "starting_structure": "a calculated one from the Alexandria database"}, "ground_state": {"method": "r²SCAN", "program": "dft", "energy_above_hull_meV_per_atom": 71, "magnetic_order": "none"}, "notes_on_the_results": {"notes": ["By Löwdin's projections, Sb1's valence shell holds 1.62 s and 3.37 p electrons, of which the p orbital along the axis of Vzz holds 1.32 electrons, and the two across it 1.03 each on average; Sb2's valence shell holds 1.62 s and 3.37 p electrons, of which the p orbital along the axis of Vzz holds 1.32 electrons, and the two across it 1.02 each on average; Sb3's valence shell holds 1.50 s and 3.92 p electrons, of which the p orbital along the axis of Vzz holds 1.37 electrons, and the two across it 1.28 each on average. These counts move charge from anions to cations, so they compare only between sites with like neighbours, and to about 0.03 electron. In our tests such counts followed large changes of a gradient, but not always those of about 10%. In a few test crystals an s electron was worth about −19 mm/s of shift, and a p electron +1."]}, "run_times": {"this_property": ["r²SCAN single point with electric field gradients, 2 runs (10 atoms): 24 s (768 k-points) and 50 s (1,620 k-points) on 16 vCPUs (Intel Xeon).", "r²SCAN single point (10 atoms, 384 k-points): 64 s on 4 vCPUs (Intel Xeon).", "Together these used 24 vCPU-minutes."]}}